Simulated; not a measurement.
{"formula": "Nd4Sb3", "space_group": "I-43d", "property": "electric field gradients and quadrupole couplings", "method": {"name": "r²SCAN+rVV10", "program": "our DFT code", "known_error": "In our tests on 74 crystals, 83 quadrupole couplings of various elements lay typically 10% from the measured ones, and within 25% four times in five, though small ones can be far off."}, "notes": ["The gradients are for atoms at rest. Vzz is the tensor's principal value of largest size. A coupling is the size of eQVzz/h, for the isotope's tabulated quadrupole moment Q (Stone, IAEA, INDC(NDS)-0833, 2021).", "Spin–orbit coupling is left out, which can move the gradients at and beside Sb. In our tests it moved some heavy elements' by next to nothing, and Bi's in Bi₂Se₃ by over half.", "In our tests on five metals of lanthanides with 4f in the core, each relaxed in both codes, our DFT code's and VASP's gradients at atoms other than the lanthanide and Pt differed by up to a quarter, and small ones and their asymmetries by more.", "Any hyperfine field from the 4f moments of Nd is left out.", "The remaining notes are on the crystal's structure and ground state.", "Nd is calculated as trivalent, with its 4f electrons held in the core, so their moment and levels are left out. Its PAW file is pslibrary's, regenerated with an added f projector that was set by agreement with VASP.", "The ground state's values with spin–orbit coupling are our DFT code's without it, plus the changes that VASP finds in r²SCAN, since our DFT code can't add it with our PAW files that hold 4f electrons in the core."], "structure": {"cell": {"a": 9.46}, "sites": [["Nd", "16c", 0.0704, 0.0704, 0.0704], ["Sb", "12a", 0.375, 0, 0.25]], "relaxed_in": "r²SCAN+rVV10", "starting_structure": "a measured one from the Crystallography Open Database"}, "values": {"sites": {"Nd": {"Vzz_1e21_V_per_m2": null}, "Sb": {"Vzz_1e21_V_per_m2": 8.03, "asymmetry": 0.0, "Vzz_axis": "along ⟨100⟩", "isotope": "121Sb", "quadrupole_coupling_size_MHz": 105, "highest_NQR_line_MHz": 31.6}}}, "ground_state": {"method": "r²SCAN+rVV10", "program": "our DFT code", "energy_above_hull_meV_per_atom": 9, "magnetic_order_without_4f_moments": "none"}, "notes_on_the_results": {"notes": ["In 10²¹ V/m², Vzz comes out as −3.85 (asymmetry 0.00) at Nd. That isn't given as a value, since the 4f electrons are frozen as a round shell, which leaves out their own gradient.", "Among the atoms of Sb, Vzz lies along 3 different directions.", "By Löwdin's projections, Sb's p orbital along the axis of Vzz holds 1.26 electrons, and the two across it 1.28 each on average. These counts move charge from anions to cations, so they compare only between sites with like neighbours, and to about 0.03 electron. In our tests an imbalance of under 0.2 electron followed the gradient poorly."]}, "run_times": {"this_property": ["Our DFT code, r²SCAN+rVV10 single point with electric field gradients (14 atoms, 8×8×8 k-mesh): 20 s on 16 vCPUs (AMD EPYC).", "Our DFT code, r²SCAN+rVV10 single point with electric field gradients (14 atoms, 6×6×6 k-mesh): 27 s on 4 vCPUs (AMD EPYC).", "Our DFT code, r²SCAN+rVV10 single point (14 atoms, 6×6×6 k-mesh): 38 s on 4 vCPUs (AMD EPYC).", "Together these used 9.7 vCPU-minutes."]}}